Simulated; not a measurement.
{"formula": "Hf0.233Zr0.767N", "space_group": "Fm-3m", "property": "random alloy", "of": {"alloy": "Hf1-xZrxN", "x": 0.767}, "method": {"name": "r²SCAN on a special quasirandom cell of 60 atoms, at 0 K and without the entropy of mixing", "program": "The DFT code, and icet 4.0 for the arrangement", "known_error": "We have no test on such alloys, and in our tests on six alloys of two metals, the mixing energy missed the measured or fitted one by 17 meV per atom on average, and by 48 in Cu–Au."}, "notes": ["Neither end member was found to have moments, and the cell was calculated without spin.", "The distances are means over each shared site's 6 nearest atoms.", "The formation energy is relative to hcp Hf, ω-Zr (lower in r²SCAN than its usual form) and N₂ molecules.", "Our list of phases has no other structure of this formula, so none was compared."], "values": {"mixing_energy_meV_per_atom": -3.8, "interaction_parameter_eV_per_shared_site": -0.043, "formation_energy_eV_per_atom": -1.927, "density_g_per_cm3": 8.72, "volume_Å3_per_atom": 11.95, "volume_above_vegards_law_percent": 0.1, "mean_nearest_neighbour_distances_Å": {"Hf–N": 2.26, "Zr–N": 2.3}}, "structure": {"cell": {"a": 4.573}, "sites": [[{"Hf": 0.233, "Zr": 0.767}, "4a", 0, 0, 0], ["N", "4b", 0.5, 0.5, 0.5]], "relaxed_in": "r²SCAN", "starting_structure": "one between the relaxed HfN and ZrN, both begun in the structure of HfN, which is a measured one from the Crystallography Open Database"}, "ground_state": {"method": "r²SCAN", "program": "dft", "energy_above_hull_meV_per_atom": 25}, "notes_on_the_results": {"notes": ["Among measured and predicted phases the hull is of ZrN (Fm-3m) and HfZrN2 (P6_3/mmc), and lies 29 meV per atom below the end members in this structure, from which the mixing energy is taken.", "The mixing energy takes the end members on the cell's own k-points, and would be −4.1 meV per atom with them on their usual meshes. In our tests on small cells of metals, the k-points left errors of up to 4 meV per atom in the mixing energy.", "The structure is the supercell's average, in HfN's symmetry, and the atoms lie up to 0.06 Å from its sites. A learned potential took the relaxation's first steps, and DFT finished it."]}, "run_times": {"this_property": ["r²SCAN single point, 10 runs (2 atoms): from 1 s (13×13×13 k-mesh, light settings) to 12 s (4,500 k-points) on 4 vCPUs, summing to 47 s.", "r²SCAN single point (60 atoms, 150 k-points): 4.1 min on 16 vCPUs (AMD EPYC).", "r²SCAN relaxation, 4 runs (2 atoms): from 4 s (15×15×15 k-mesh, 4 steps) to 23 s (21×21×21 k-mesh, 2 steps) on 4 vCPUs, summing to 43 s.", "r²SCAN relaxation (60 atoms, 4×4×4 k-mesh, 4 steps): 6.8 min on 16 vCPUs (AMD EPYC).", "r²SCAN single point with band energies, 2 runs (2 atoms, 12×12×12 k-mesh): 4 s (bands at 256 k-points) and 5 s (bands at 298 k-points) on 4 vCPUs (Intel Xeon).", "r²SCAN single point with density of states (2 atoms, 18×18×18 k-mesh): 4 s on 4 vCPUs (Intel Xeon).", "r²SCAN+SOC single point with density of states (2 atoms, 18×18×18 k-mesh): 47 s on 4 vCPUs (Intel Xeon).", "The learned potential PET-MAD, first guess at the structure, which DFT may not use (2 atoms): 13 s on 4 vCPUs (Intel Xeon).", "The learned potential PET-MAD, relaxations of the shaken end members, with the choice of their supercell (60 atoms): 28 s on 4 vCPUs (Intel Xeon).", "icet and the learned potential PET-MAD, search for a special quasirandom structure, and its relaxation to start DFT from (60 atoms): 22 s on 4 vCPUs (Intel Xeon).", "Together these used 3.1 vCPU-hours.", "Of these, the runs added for a random alloy's supercell used 3.1 vCPU-hours.", "Its runs, timed or not, include those on its pure end members."]}}